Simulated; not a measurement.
{"property": "migration barrier of a dopant or an impurity", "host": "CaF2", "host_structure": "fluorite-type", "guest": "C", "defect": "interstitial C", "charge": -2, "unpaired_electrons": 2, "choice_of_charge": "A rough first look in r²SCAN tried the charges +4, +2, 0 and −2. This one was taken as the lowest of those over part of the gap. It needn't be the stable one at a given Fermi level.", "definition": "The highest point of the lowest path that was found on which the guest can travel without end in at least one direction, counted from the defect's lowest form (a form is a relaxed local minimum), at a fixed charge and spin. As for diffusion in equilibrium, the path needn't pass through that form, though a guest that starts there has to get out of it first. The guest may take a host atom's site while that atom stays beside it (within 3.3 Å for the lowest form, unless the path has a lower one, and about 4.7 Å on the way, or 0.3 Å more in the larger cell). It leaves out the energy to form the defect, and any trapping at others.", "method": "Plane-wave PAW DFT in our DFT code, on the host's r²SCAN lattice, with the supercell fixed and all atoms free. Forms were relaxed from many starts and joined by climbing-image elastic bands, in r²SCAN at 420 eV, in 81 sites with one mean-value k-point. The search then went on from its low forms and hops in 324 sites with the Γ point. In all it took 50 relaxations and 38 bands in r²SCAN. r²SCAN's barrier is from single points on the deciding structures, at 520 eV with one mean-value k-point. HSE06's adds to each of those the change from r²SCAN to HSE06 in the 81-site cell, where both relaxed the forms and the bands. HSE06 had no search of its own. The number of unpaired electrons was held, and a path on which it changes could be lower. A charged cell has a uniform background, and no correction, which would nearly cancel in a barrier. There is no zero-point, thermal, spin–orbit or added dispersion term.", "known_errors": "Against measured barriers of interstitials, r²SCAN missed 13 in covalent semiconductors, mostly silicon, by 0.11 eV on average (at worst 0.75 too low); 5 of H, Li and He in TiO₂, SnO₂ and In₂O₃ by 0.42 eV on average (at worst 1.15 too low); and 10 loosely measured ones, most in nitrides, by 0.43 eV on average (at worst 1.15 too low). HSE06 did about as well. None was of a halogen or in HfO₂, ZrO₂ or Al₂O₃, and a measured barrier can include trapping or be along a harder direction. The search can miss a lower form or path. A second one, with other random starts and twice the effort, moved 3 of 97 barriers by over 0.1 eV. VASP, on the same structures, came within 0.02 eV of 18 r²SCAN barriers of closed-shell defects in hosts with a gap, on average, and 0.11 at worst.", "doubts": ["Some of these results are doubtful; see the notes after them."], "migration_barrier_eV": {"r2SCAN": 0.56, "HSE06": 0.61}, "r2SCAN_barrier_is_for_travel": "within the (1 1 1) plane", "directions": {"about": "These are r²SCAN's as relaxed, and those by extent count from form A. Directions and planes are in the conventional cell, and stand for their equivalents, which together may span more dimensions than one path does. All but the lowest had a lighter search, and so are upper bounds.", "r2SCAN_barriers_by_extent_of_travel_eV": {"within the (1 1 1) plane": 0.56, "in all three dimensions": 0.71}}, "path": {"about": "Structures and energies here are r²SCAN's as relaxed, before the final single points, and energies count from form A. A letter stands for all of a form's copies by symmetry, and a hop may be taken either way. Up to five of the lowest forms are listed, with those on the path. Other atoms than those named may lie well off their sites.", "forms": {"A": {"r2SCAN_energy_eV": 0.0, "is": "C on a site of F, with a displaced F atom 2.7 Å from it. Nearest to the guest are 4 Ca at 2.25 to 2.41 Å and 3 F at 2.66 to 2.77 Å."}, "B": {"r2SCAN_energy_eV": 0.76, "is": "C between the sites. Nearest to the guest are 6 Ca at 2.53 Å and 8 F at 2.58 to 2.72 Å."}, "C": {"r2SCAN_energy_eV": 1.03, "is": "C between the sites, with a displaced F atom 3.0 Å from it. Nearest to the guest are 1 Ca at 2.33 Å, 4 Ca at 2.63 to 2.78 Å, 1 F at 2.65 Å and 2 F at 2.90 to 2.91 Å."}}, "hops": [{"hop": 1, "between": ["A", "A"], "largest_moves": "C by 2.5 Å, F by 2.4 Å and F by 2.4 Å", "r2SCAN_energies_along_it_eV": [0.0, 0.09, 0.25, 0.41, 0.56, 0.5, 0.32, 0.17, 0.06, 0.0], "is_the_highest": true}], "a_sequence_of_hops_that_repeats": [1], "at_the_highest_saddle": "Nearest to the guest are 2 Ca at 2.25 Å."}, "r2SCAN_as_relaxed_by_sites_in_the_supercell_eV": {"81": 0.72, "324": 0.56, "81, for the larger cell's form and saddle": 0.72}, "structures": {"about": "The cells are the host's r²SCAN ones. The atoms are those within 4.5 Å of the guest, in Å from it, as r²SCAN relaxed them. The saddle needn't lie beside the lowest form.", "space_group": "Fm-3m (225)", "conventional_cell_ang": [[5.439, 0.0, 0.0], [0.0, 5.439, 0.0], [0.0, 0.0, 5.439]], "supercell_ang": [[0.0, 0.0, 16.316], [16.316, 0.0, 0.0], [0.0, 16.316, 0.0]], "lowest_form": ["C 0.00 0.00 0.00", "Ca -1.27 -1.36 -1.27", "Ca -1.10 1.44 1.45", "Ca 1.45 1.44 -1.10", "Ca 1.47 -1.23 1.46", "F 1.55 1.50 1.55", "F 0.12 0.00 -2.77", "F -2.77 0.00 0.12", "F 0.11 -2.90 0.11", "F 0.06 -0.02 2.99", "F 2.99 -0.02 0.06", "F 0.09 3.02 0.09", "F -2.64 0.03 -2.64", "F 0.12 -2.72 -2.64", "F -2.64 -2.73 0.12", "F -2.62 2.78 0.12", "F 0.12 2.78 -2.62", "F -2.62 0.04 2.86", "F 2.86 0.04 -2.62", "F 0.12 -2.71 2.86", "F 2.86 -2.71 0.11", "F 0.04 2.89 2.96", "F 2.96 2.89 0.04", "F 2.94 -0.06 2.94", "Ca -1.22 1.39 -3.93", "Ca -3.93 1.39 -1.22", "Ca -3.95 -1.31 1.48", "Ca 1.49 -1.31 -3.95", "Ca -1.23 -4.04 1.48", "Ca 1.48 -4.04 -1.23", "Ca -1.25 4.14 -1.25"], "highest_saddle": ["C 0.00 0.00 0.00", "Ca -0.15 -1.51 -1.66", "Ca 0.15 1.66 1.51", "Ca 2.51 -1.06 1.24", "Ca -2.51 -1.24 1.06", "F -1.41 0.14 2.67", "F 1.41 -2.67 -0.14", "F -2.53 -1.16 -1.32", "F 2.53 1.32 1.16", "F -1.40 2.79 -0.02", "F 1.40 0.02 -2.79", "F -1.27 -2.88 -0.08", "F 1.27 0.08 2.88", "Ca -2.56 1.23 -1.41", "Ca 2.56 1.41 -1.23", "F -1.27 0.09 -3.01", "F 1.27 3.01 -0.09", "F 1.35 -2.62 2.63", "F -1.35 -2.63 2.62", "F -4.08 0.19 0.04", "F 4.08 -0.04 -0.19", "F -1.35 2.77 -2.78", "F 1.35 2.78 -2.77", "Ca 0.06 -4.01 1.28", "Ca -0.06 -1.28 4.01", "F -1.38 2.89 2.74", "F 1.38 -2.74 -2.89", "F -1.40 -2.85 -3.00", "F 1.40 3.00 2.85", "Ca -0.06 4.16 -1.44", "Ca 0.06 1.44 -4.16"]}, "notes_on_the_results": {"doubts": ["In r²SCAN a form with the displaced host atom further from the guest, or the host further rearranged, lies up to 0.3 eV below the lowest compact form. It isn't the zero here, so the barrier may be too low by that much, or the defect may break up before it travels."]}, "warnings_in_any_run_including_those_set_aside": {"cutoff_below_recommended": "The cutoff of 420 eV is below the recommended 500 eV.", "changed_spin": "The magnetic moment of an atom or the cell changed by 0.8 Bohr magnetons between two SCF runs.", "neb_end_point": "The first end point is at least 0.855 eV higher than another geometry on the same side of the energy maximum, so the barrier from this end point is underestimated."}, "run_times": ["a first look at one charge, with several r²SCAN relaxations side by side, in our DFT code (82 atoms): 258 s on 16 vCPUs (AMD EPYC).", "a stretch of the search, which is many r²SCAN relaxations and elastic bands, in our DFT code, 2 runs (82 atoms): 5,880 to 6,508 s each on 16 vCPUs (AMD EPYC).", "r²SCAN single point, in our DFT code, 4 runs (82 atoms): 13 to 20 s each on 16 vCPUs (AMD EPYC).", "a stretch of the search, which is many r²SCAN relaxations and elastic bands, in our DFT code (325 atoms): 9,121 s on 32 vCPUs (AMD EPYC).", "r²SCAN single point, at the higher cutoff and on the finer mesh, in our DFT code, 2 runs (325 atoms): 396 to 408 s each on 16 vCPUs (AMD EPYC).", "relaxations in r²SCAN and then in HSE06, in our DFT code (82 atoms): 256 s on 16 vCPUs (AMD EPYC).", "elastic bands in r²SCAN and then in HSE06, with their ends' relaxations, in our DFT code (82 atoms): 1,756 s on 16 vCPUs (AMD EPYC).", "HSE06 single point, in our DFT code (82 atoms): 129 s on 16 vCPUs (AMD EPYC)."]}